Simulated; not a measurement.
{"formula": "Sr2NbN3", "space_group": "C2/c", "property": "point defect", "of": {"defect": "N vacancy", "site": ["N", "8f", 0.1669, 0.338, 0.3749]}, "method": {"name": "r²SCAN supercell at one k-point, searched from several starting structures in PBEsol, relaxed in VASP, given its energies by single points in our DFT code, corrected for its size, and set against HSE06's band edges", "program": "VASP 6.6.1 for the supercells' structures, with our DFT code for their energies, our DFT code for the band edges and the permittivity, and pydefect 0.10.1 for the correction", "known_error": "Seven anion vacancies' levels were 0.6 eV from measured ones on average; formation energies were 0.5 eV off for Schottky and Frenkel pairs, nearly all in halides, and a like calculation of neutral oxygen vacancies was 0.8 eV off. All those tests but the oxygen vacancies' had VASP's energies for the supercells, and not our DFT code's. The cells weren't relaxed again in our DFT code, which would usually change the energies only slightly. A capture's relaxation and emission peak are more sensitive to that."}, "notes": ["The remaining notes are on the crystal's structure and ground state.", "The gap in r²SCAN is typically 20 to 30% too narrow, by our tests."], "caution": "Some of these results are doubtful; see the notes after them.", "values": {"host_band_gap_eV": 3.36, "stable_charges": [3, 2, 1, 0], "further_charges_may_be_stable": true, "transition_levels": [{"charges": "+3/+2", "above_valence_band_eV": 0.1, "below_conduction_band_eV": 3.26}, {"charges": "+2/+1", "above_valence_band_eV": 1.21, "below_conduction_band_eV": 2.15}, {"charges": "+1/0", "above_valence_band_eV": 2.55, "below_conduction_band_eV": 0.81}], "formation_energy_with_fermi_level_at_valence_band_top_eV": {"+3": -2.83, "+2": -2.73, "+1": -1.52, "0": 1.04}, "formation_energy_with_fermi_level_in_mid_gap_eV": 0.16, "growth_for_these_energies": {"favours_the_defect": "most", "chemical_potentials_from_elements_at_0_K_eV": {"N": -2.47}, "in_equilibrium_with": ["elemental Sr", "solid Nb₂N from the Materials Project"]}, "opposite_growth": {"chemical_potentials_from_elements_at_0_K_eV": {"N": -1.03}, "in_equilibrium_with": ["N₂ gas at 1000 K and 1 bar"], "adds_to_formation_energy_eV": 1.44}, "unpaired_electrons": {"+3": 0, "+2": 1, "+1": 0, "0": 1}, "capture_of_a_carrier": {"charge_before": 2, "captures": "electron", "zero_phonon_line_eV": 2.15, "relaxation_energy_eV": 0.45, "mean_phonon_energy_meV": 47, "huang_rhys_factor": null, "classical_barrier_to_nonradiative_capture_eV": null, "emission_peak_if_radiative_eV": 1.7, "emission_width_at_300_K_eV": 0.41}}, "structure": {"cell": {"a": 6.022, "b": 11.237, "c": 12.567, "beta": 92.53}, "sites": [["Sr", "8f", 0.2301, 0.1157, 0.4227], ["Sr", "8f", 0.2414, 0.2017, 0.8578], ["Nb", "8f", 0.2333, 0.4987, 0.3368], ["N", "4e", 0, 0.5874, 0.25], ["N", "4e", 0, 0.998, 0.25], ["N", "8f", 0.1669, 0.338, 0.3749], ["N", "8f", 0.2097, 0.0929, 0.0406]], "relaxed_in": "r²SCAN", "starting_structure": "a calculated one from the Materials Project"}, "ground_state": {"method": "r²SCAN", "program": "our DFT code", "energy_above_hull_meV_per_atom": 0, "magnetic_order": "none"}, "notes_on_the_results": {"notes": ["Charges from +3 to −1 were calculated, in a supercell of 72 atoms whose images lie 10.6 Å apart. There, at one mean-value k-point, away from Γ, VASP relaxed eleven defect structures with PBEsol, and then, with r²SCAN, the best at each charge that the defect held. A relaxation stops, often at its first step in the second functional, once it is predicted to gain under 4 meV more in the first or 8 meV in the second, and that gain is counted. One that runs out of steps may have up to 50 meV left. The size correction (after Kumagai and Oba) uses a static permittivity of 13.2 to 16.3 by axis. Of three sites it is on the one that is lowest at a charge of +3, by 1.57 and 1.63 eV in PBEsol. Its other charges were started only there, and on another site its levels may differ. Of the four sites that N has, only three were calculated.", "Aligned by the mean electrostatic potential, HSE06's valence-band top lies 0.47 eV below r²SCAN's, and its conduction-band bottom 0.20 eV above r²SCAN's, whose gap is 2.68 eV with the supercell's settings. Unless it is said below, a deep level stays put while those edges move, so its depth changes by that edge's shift.", "The formation energies and levels are from single points in our DFT code with r²SCAN, at the same k-point, on the structures that VASP relaxed: the perfect cell's and the defect's at charges of +3, +2, +1, 0 and −1. The elements' energies are our DFT code's too, as the chemical potentials are. The structures, the spins, the orbitals that decide which states count and the relaxation that follows a capture are VASP's. So are r²SCAN's own gap and band edges above, and the energy by which the perfect crystal traps a carrier, which therefore compares only roughly with the energies here.", "At a charge of +3, its nearest Nb (at first 1.91 Å away) moves by under 0.05 Å on average. At a charge of +2, with one unpaired electron and 67% of the atoms' spin on one Nb, its nearest Nb (at first 1.91 Å away) moves by under 0.05 Å on average. At a charge of +1, its nearest Nb (at first 1.91 Å away) moves about 0.1 Å outwards. At a charge of 0, with one unpaired electron and 48% of the atoms' spin on one Nb, its nearest Nb (at first 1.91 Å away) moves about 0.05 Å outwards. At a charge of −1, its nearest Nb (at first 1.91 Å away) moves about 0.05 Å outwards.", "At a charge of +2 the defect can capture an electron from the conduction-band bottom, which frees 2.15 eV. The atoms then move, by 2.6 amu^½ Å in mass-weighted distance, and give 0.45 eV to phonons, so the emission peaks at 1.70 eV. Of that relaxation, 0.20 eV is the correction for the cell's size, mostly for the ions' polarisation beyond it. The motion and its forces are only those within the cell. By the forces that set off that motion, the phonons' mean energy is 47 meV. That makes the band 0.35 eV wide at half its height in the cold, and 0.41 eV at 300 K. The classical barrier to capture and the Huang–Rhys factor are too sensitive to the small forces that were left on the initial structure to be given. Any error in HSE06's gap passes into these energies. Stiff modes rule the phonons' mean energy, so a Huang–Rhys factor made from it would be a lower bound. The electron is taken from its band's edge, though by this method it first traps itself in this crystal, by perhaps 0.20 eV, which would lower the zero-phonon line by as much. In our tests in GaN, this method's emission peaks were 0.15 to 0.9 eV too low.", "That near the valence-band top, and at so high a charge, (+3/+2) may not lie in the gap at all, given the error of the correction for the cell's size.", "The energy at a charge of −1 turns on whether one of its orbitals shifts with a band edge from r²SCAN to HSE06, so neither that nor its levels are settled. A separate search, for the crystal's doping limits, found this defect lower, with a formation energy at the valence-band top of 3.75 eV at a charge of −1, 6.82 eV at −2 and 10.69 eV at −3 (for a charged state, that is VASP's energy plus the two codes' difference in this study), though perhaps on another site. So a stable charge or a level may be missing or wrong here. Whether a charge more negative than 0 is stable isn't known, since that turns on an energy that this method can't give.", "These numbers aren't settled, and are only for information. With the Fermi level at the valence-band top, the formation energy came out at 4.13 eV at a charge of −1. Counted from the valence-band top, the runs put the level (0/−1) at 3.10 eV.", "N₂ is taken as no richer than at 1000 K and 1 bar, and all else is at 0 K. With the Fermi level less than 1.52 eV above the valence-band top its energy is below zero, so it would form until it had pushed the Fermi level back.", "The level (+3/+2) lies inside r²SCAN's own valence band, and would leave the gap if it moved with that edge to HSE06's. HSE06 often makes so wide a gap too narrow, by a few tenths of an eV or, in the widest, by over 2 eV, so levels may lie further from one edge or both than is given, and one just inside the true gap may be missed. The edges' error also passes into the formation energies of charged states, and of those with a shallow or localised carrier.", "The remaining notes are on the crystal's structure and ground state.", "Learned potentials relaxed some other structures of this formula and put them higher, and DFT didn't calculate them, so one may still be lower."]}, "run_times": {"this_property": ["Our DFT code, r²SCAN single point (24 atoms, 24 k-points): 12 s on 4 vCPUs (AMD EPYC).", "Our DFT code, HSE06 single point with band energies (24 atoms, 24 k-points, bands at 6 k-points): 3.8 min on 16 vCPUs (AMD EPYC).", "Our DFT code, r²SCAN single point with band energies (24 atoms, 50 k-points, bands at 4 k-points): 10 s on 16 vCPUs (AMD EPYC).", "Our DFT code, r²SCAN DFPT Γ-point phonons, permittivity and Born charges with their ground state (24 atoms, 40 k-points, further k-points of its own for the field's response): 2.0 min on 16 vCPUs (AMD EPYC).", "pydefect, finite-size charge corrections, 14 runs: 2 to 3 s each on 4 vCPUs (AMD EPYC), summing to 30 s.", "Our DFT code, r²SCAN single point, 6 runs (1 k-point): from 23 s (72 atoms) to 2.0 min (71 atoms, spin-polarised) on 4 vCPUs (Intel Xeon), summing to 6.7 min.", "Its runs, timed or not, include those on the perfect crystal, and any on an element, but not those behind its hull of competing phases."]}}